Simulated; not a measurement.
{"formula": "PdPtCuIn", "space_group": "I-4m2", "property": "Bader charges", "method": {"name": "r²SCAN, with Bader's analysis of the density", "program": "our DFT code", "known_error": "In our tests on over 100 crystals, our DFT code's and VASP's mean charges of an element differed by 0.01 e in the median, and by about 0.3 e at most, in perchlorates, where our DFT code's match a calculation with all the electrons."}, "notes": ["A Bader charge is not an oxidation state: in a salt it's usually smaller, and in an alloy it also counts how the atoms share the space.", "Our own script averages the atoms' charges, and gives any maximum of the density on a bond between two like atoms of a non-metal or metalloid to those atoms.", "Electrons between the atoms, as in an electride, count as an atom's unless the density has a maximum there.", "The values leave out spin–orbit coupling."], "structure": {"cell": {"a": 4.099, "c": 7.293}, "sites": [["Pd", "2a", 0, 0, 0], ["Pt", "2b", 0, 0, 0.5], ["Cu", "2c", 0, 0.5, 0.25], ["In", "2d", 0, 0.5, 0.75]], "relaxed_in": "r²SCAN", "starting_structure": "a calculated one from the Open Quantum Materials Database"}, "values": {"mean_charges_e": {"Pd": -0.32, "Pt": -0.79, "Cu": 0.24, "In": 0.87}, "mean_basin_volumes_Å3": {"Pd": 16.3, "Pt": 19.4, "Cu": 11.6, "In": 14.0}}, "ground_state": {"method": "r²SCAN", "program": "our DFT code", "energy_above_hull_meV_per_atom": 0, "magnetic_order": "none"}, "run_times": {"this_property": ["Our DFT code, r²SCAN single point with Bader charges (4 atoms, 3,456 k-points): 32 s on 4 vCPUs (AMD EPYC)."]}}